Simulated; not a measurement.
{"formula": "CuInTiS4", "space_group": "Imma", "property": "surface energy and work function", "of": {"face": "(0 0 1)", "terminations": ["2 S, with 2 In at 0.15 Å beneath it as cut", "Cu, with Ti2S4 at 1.31 Å beneath it as cut"]}, "method": {"name": "r²SCAN on a slab", "program": "dft", "known_error": "In our r²SCAN tests, work functions were 0.2 eV too low on average and up to 0.7 (37 faces of 16 crystals), and five elements' mean surface energies within 21% of measurement; compounds' are untested."}, "notes": ["The surface stress is rough: in our test on one face of a metal, it went from 0.8 to 1.9 N/m with the mesh and the thickness.", "The cut breaks 3.9 Cu–S (2.29 Å), 3.9 In–S (2.68 Å) and 3.9 Ti–S (2.47 Å) bonds per nm², for the two new faces together.", "The slab's two sides differ, so its energy and stress are their means, and any pair of numbers is in the order of the terminations.", "The slab is bare and stoichiometric. A learned potential (PET-OMat) chose its cut and starting positions, from which r²SCAN relaxed it, with its middle held. A reconstruction may have been missed, and no other thickness was tried.", "The remaining notes are on the crystal's structure and ground state.", "r²SCAN puts Cu's and Ag's filled d levels too high, so such a compound's gap is typically 0.6 to 1.1 eV too narrow, and can close."], "caution": "Some of these results are doubtful; see the notes after them.", "values": {"mean_surface_energy_J_per_m2": 0.53, "work_function_eV": [5.7, 4.79], "mean_tensile_surface_stress_averaged_over_directions_N_per_m": 0.6, "outer_atoms_move_out_from_slab_middle_A": [{"S": 0.17}, {"Cu": -1.09}]}, "structure": {"cell": {"a": 7.103, "b": 7.314, "c": 10.467}, "sites": [["Cu", "4e", 0, 0.25, 0.6247], ["In", "4a", 0, 0, 0], ["Ti", "4c", 0.25, 0.25, 0.25], ["S", "8h", 0, 0.0166, 0.2562], ["S", "8i", 0.2483, 0.25, 0.4859]], "relaxed_in": "r²SCAN", "starting_structure": "a calculated one from the Alexandria database", "slab": {"atoms": 28, "thickness_A": 10.5, "surface_cell": {"a": 7.1, "b": 7.31, "gamma": 90.0}}}, "ground_state": {"method": "r²SCAN", "program": "dft", "energy_above_hull_meV_per_atom": 25, "magnetic_order": "none"}, "notes_on_the_results": {"notes": ["Relaxing moves Cu atoms by up to 1.1 Å, so the values are of a face that has rearranged, and may no longer end as it was cut.", "Another cut of this face gives 0.51 J/m², as the mean of its two sides."]}, "run_times": {"this_property": ["The learned potential PET-OMat, first guess at the structure, which DFT may not use (14 atoms): 10 s on 4 vCPUs (AMD EPYC).", "The learned potential PET-OMat, screening and relaxations of candidate slabs, 3 runs (at most 112 atoms): from 2.0 min (1 face) to 4.8 min (12 faces) on 16 vCPUs, summing to 9.1 min.", "r²SCAN relaxation in a fixed cell, 6 runs (cell with vacuum): from 38 s (28 atoms, 30 k-points, 5 steps) to 6.5 min (84 atoms, 15 k-points, 9 steps) on 16 vCPUs (Intel Xeon), summing to 13 min.", "r²SCAN single point, 12 runs: from 32 s (14 atoms, 704 k-points) to 5.1 min (84 atoms, 32 k-points, cell with vacuum) on 16 vCPUs (Intel Xeon), summing to 25 min.", "r²SCAN single point with band energies, 2 runs (cell with vacuum): 3.4 min (42 atoms, 64 k-points, bands at 20 k-points) and 9.9 min (84 atoms, 32 k-points, bands at 17 k-points) on 16 vCPUs (Intel Xeon).", "Together these used 16 vCPU-hours.", "These runs were for 6 cuts of its faces together."]}}